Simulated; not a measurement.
{"formula": "C14H13O5P", "space_group": "P-1", "property": "orbital make-up of the electronic states", "method": {"name": "r²SCAN+rVV10, with Löwdin's projections of the states", "program": "our DFT code", "known_error": "In our tests on 61 crystals, our DFT code and VASP agreed within 0.05 eV on a centre and 1 point on a share nine times in ten, but another choice of orbitals often changes a share by 10 to 60% of itself, and typically moves a centre by 0.1 eV, or by 0.3 for an early metal's d and 0.7 for a metal's p."}, "notes": ["Our DFT code projects the states on free atoms' orbitals, made orthogonal by Löwdin's method, and our own script averages over energy, so counts and shares are approximate.", "A shell's centre is the mean energy of the middle 80% of its filled states, over all its element's atoms, and its marks are the means around their 10% and 90% points. Its count includes its share of the bonds, so a formally empty shell has one too.", "What a shell has below the lowest energy that is counted, as in the 2s bands of N, O and F, is left out, so its count can be short.", "Energies are from the valence-band top, and states are counted down to −12 eV. A shell may have gaps between its marks, so its centre is a mean and needn't be a level. Weight in a distant band can pull a mark far out, and the centre too.", "The shares of the highest filled and the lowest empty state are means over any states that are degenerate with them. Those within 0.3 eV can differ, since a flatter band nearby can outweigh that state.", "The rest of the states lies in shells that aren't named, such as most elements' outer s, or in no orbital, as between the atoms.", "The remaining notes are on the crystal's structure and ground state.", "In a crystal of molecules, the gap in r²SCAN+rVV10 was typically 35 to 45% narrower than by G₀W₀ in our tests."], "structure": {"cell": {"a": 6.232, "b": 6.816, "c": 15.299, "alpha": 79.59, "beta": 84.3, "gamma": 80.43}, "sites": [["C", "2i", -0.0028, 0.1016, 0.103], ["C", "2i", 0.0873, 0.3914, 0.769], ["C", "2i", -0.0034, 0.4259, 0.2808], ["C", "2i", 0.0201, 0.7764, 0.2215], ["C", "2i", 0.0895, 0.0275, 0.824], ["C", "2i", 0.1327, 0.7197, 0.9332], ["C", "2i", 0.1883, 0.4073, 0.3234], ["C", "2i", 0.2142, 0.7559, 0.2627], ["C", "2i", 0.2179, 0.052, 0.0592], ["C", "2i", 0.303, 0.9689, 0.7904], ["C", "2i", 0.2719, 0.2128, 0.3815], ["C", "2i", 0.3438, 0.6655, 0.8989], ["C", "2i", 0.2969, 0.5744, 0.3136], ["C", "2i", 0.4295, 0.7916, 0.8271], ["H", "2i", 0.0885, 0.7032, 0.7132], ["H", "2i", 0.0678, 0.6264, 0.9912], ["H", "2i", 0.2371, 0.3786, 0.8015], ["H", "2i", 0.1938, 0.8936, 0.5333], ["H", "2i", 0.2042, 0.5124, 0.5221], ["H", "2i", 0.2151, 0.084, 0.3621], ["H", "2i", 0.3003, 0.8841, 0.2548], ["H", "2i", 0.3671, 0.0661, 0.7331], ["H", "2i", 0.4414, 0.5268, 0.928], ["H", "2i", 0.4261, 0.1539, 0.9686], ["H", "2i", 0.4458, 0.5629, 0.3467], ["H", "2i", 0.4496, 0.1823, 0.3799], ["H", "2i", 0.4048, 0.2489, 0.1998], ["P", "2i", 0.1682, 0.2175, 0.4951], ["O", "2i", 0.0781, 0.7338, 0.5016], ["O", "2i", 0.2509, 0.0093, 0.552], ["O", "2i", 0.2778, 0.3675, 0.5345], ["O", "2i", 0.2746, 0.1969, 0.996], ["O", "2i", 0.3385, 0.8906, 0.0791]], "relaxed_in": "r²SCAN+rVV10", "starting_structure": "a measured one from the Crystallography Open Database"}, "values": {"filled_shells": {"C 2p": {"electrons_per_atom": 2.8, "centre_eV": -4.52, "lower_mark_eV": -9.1, "upper_mark_eV": -0.8}, "H 1s": {"electrons_per_atom": 0.6, "centre_eV": -5.88, "lower_mark_eV": -10.0, "upper_mark_eV": -2.8}, "P 3p": {"electrons_per_atom": 1.2, "centre_eV": -6.55, "lower_mark_eV": -9.2, "upper_mark_eV": -4.0}, "O 2p": {"electrons_per_atom": 4.8, "centre_eV": -4.36, "lower_mark_eV": -8.8, "upper_mark_eV": -1.8}}, "shares_within_0.3_eV_of_the_valence_band_top_percent": {"C 2p": 89, "O 2p": 7, "H 1s": 1, "P 3p": 1, "the rest": 2}, "shares_within_0.3_eV_of_the_conduction_band_bottom_percent": {"C 2p": 79, "O 2p": 15, "the rest": 5}, "shares_of_the_highest_filled_state_percent": {"C 2p": 89, "O 2p": 8, "H 1s": 1, "P 3p": 1, "the rest": 2}, "shares_of_the_lowest_empty_state_percent": {"C 2p": 78, "O 2p": 16, "H 1s": 1, "the rest": 5}}, "ground_state": {"method": "r²SCAN+rVV10", "program": "our DFT code", "energy_above_hull_meV_per_atom": 148, "magnetic_order": "none"}, "notes_on_the_results": {"notes": ["The remaining notes are on the crystal's structure and ground state.", "Its volume ends 7% smaller than in the measured structure from which it began. The calculation leaves out thermal and zero-point expansion."]}, "run_times": {"this_property": ["Our DFT code, r²SCAN+rVV10 single point with density of states (66 atoms, 48 k-points, 324-point k-mesh for the density of states): 2.2 min on 16 vCPUs (AMD EPYC)."]}}